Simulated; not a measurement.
{"formula": "CaNp4O12", "space_group": "C2/m", "property": "Bader charges", "method": {"name": "r²SCAN+U (U = 1 eV on Np), with Bader's analysis of the density", "program": "our DFT code", "known_error": "In our tests on over 100 crystals, our DFT code's and VASP's mean charges of an element differed by 0.01 e in the median, and by about 0.3 e at most, in perchlorates, where our DFT code's match a calculation with all the electrons."}, "notes": ["Sites are numbered by element in the order of the structure's list, and are given only where an element's atoms differ by 0.05 e or more.", "A Bader charge is not an oxidation state: in a salt it's usually smaller, and in an alloy it also counts how the atoms share the space.", "Our own script averages the atoms' charges, and gives any maximum of the density on a bond between two like atoms of a non-metal or metalloid to those atoms.", "The values leave out spin–orbit coupling.", "The remaining notes are on the crystal's structure and ground state.", "The ground state's moments on neptunium are the spins alone, without the orbital moments that spin–orbit coupling brings. The real moments on neptunium, and their order, may be quite different, or they may vanish.", "With spin–orbit coupling a gap in r²SCAN+U is usually too narrow, so it needn't be nearer the real one than the gap without.", "r²SCAN+U can choose the wrong magnetic order, or give one to a crystal that really has none.", "With a U, an order of the f orbitals can distort a crystal far more than it really does."], "structure": {"cell": {"a": 11.31, "b": 8.251, "c": 8.084, "beta": 132.66}, "sites": [["Ca", "2a", 0, 0, 0], ["Np", "4e", 0.25, 0.25, 0], ["Np", "4f", 0.25, 0.25, 0.5], ["O", "4i", 0.214, 0, 0.4039], ["O", "4i", 0.2356, 0, 0.0427], ["O", "8j", 0.0246, 0.2519, 0.8361], ["O", "8j", 0.2068, 0.2115, 0.6972]], "relaxed_in": "r²SCAN+U (U = 1 eV on Np)", "starting_structure": "a calculated one from the Alexandria database"}, "values": {"mean_charges_e": {"Ca": 1.63, "Np": 2.83, "O": -1.08}, "charges_of_unlike_sites_e": {"Np1": 2.89, "Np2": 2.76, "O1": -1.18, "O2": -1.1, "O3": -1.05, "O4": -1.04}, "mean_basin_volumes_Å3": {"Ca": 11.7, "Np": 15.3, "O": 16.2}}, "ground_state": {"method": "r²SCAN+U", "program": "our DFT code", "energy_above_hull_meV_per_atom": 69, "magnetic_order": "antiferromagnetic"}, "notes_on_the_results": {"notes": ["The basins leave out 4% of the cell, where the density is under 0.001 electrons per bohr³.", "The remaining notes are on the crystal's structure and ground state.", "The crystal's relaxation began in space group I4/mmm with 17 atoms in the primitive cell, and didn't keep that symmetry."]}, "run_times": {"this_property": ["Our DFT code, r²SCAN+U single point with Bader charges (17 atoms, 150 k-points, spin-polarised): 2.3 min on 16 vCPUs (Intel Xeon)."]}}